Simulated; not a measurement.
{"formula": "Mn(NH3)2I2", "space_group": "C2/m", "property": "altermagnetism and spin splitting", "method": {"name": "r²SCAN+U+rVV10 (U = 1.7 eV on Mn)", "program": "dft", "known_error": "Its classing of a given order agreed with a second analysis for all 137 antiferromagnets in our tests, so it is as sure as the calculated order and structure."}, "notes": ["The values leave out spin–orbit coupling.", "The remaining notes are on the crystal's structure and ground state.", "In our tests on oxides, the gap in r²SCAN with a U missed measured ones by 0.5 eV on average, and was about as often too wide as too narrow.", "r²SCAN+U+rVV10 can choose the wrong magnetic order, or give one to a crystal that really has none."], "values": {"is_altermagnet": false, "largest_spin_moment_within_a_sphere_μB": 4.2}, "structure": {"cell": {"a": 8.906, "b": 8.717, "c": 4.28, "beta": 90.82}, "sites": [["Mn", "2a", 0, 0, 0], ["N", "4i", 0.2437, 0, 0.0027], ["H", "4i", 0.2883, 0, 0.785], ["H", "8j", 0.2117, 0.4068, 0.8854], ["I", "4h", 0, 0.239, 0.5]], "relaxed_in": "r²SCAN+U+rVV10 (U = 1.7 eV on Mn)", "starting_structure": "a guess, made by putting other elements into another crystal's structure, and relaxing or resizing it with learned potentials"}, "ground_state": {"method": "r²SCAN+U+rVV10", "program": "dft", "energy_above_hull_meV_per_atom": 0, "magnetic_order": "antiferromagnetic"}, "notes_on_the_results": {"notes": ["In the calculated order, spins are opposed in all of the Mn–Mn pairs at 4.28 Å. The real crystal's pattern can be another.", "It isn't an altermagnet, since a translation takes one spin's atoms to the other's, which makes the two spins' bands the same at every k-point. None of the orders that were searched is one.", "The remaining notes are on the crystal's structure and ground state.", "The crystal's relaxation began in space group C2 with 11 atoms in the primitive cell, and ended within 0.03 Å of the higher symmetry of space group C2/m."]}}